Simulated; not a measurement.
{"formula": "Sr2AlNbO6", "space_group": "Fm-3m", "property": "point defect", "of": {"defect": "Mg on Al's site"}, "method": {"name": "HSE06 supercell at one k-point, with the atoms held where r²SCAN left them after a search in PBEsol, and corrected for its size", "program": "VASP 6.6.1, with our DFT code for the band gap and the permittivities, and pydefect 0.10.1 for the correction"}, "notes": ["Charges from +1 to −1 were calculated, in a supercell of 60 atoms whose images lie 9.5 Å apart. There, at one mean-value k-point, away from Γ, VASP relaxed nine defect structures with PBEsol, and then, with r²SCAN, the best at each charge that the defect held. A relaxation stops, often at its first step in the second functional, once it is predicted to gain under 4 meV more in the first or 8 meV in the second, and that gain is counted. One that runs out of steps may have up to 50 meV left. The size correction (after Kumagai and Oba) uses a static permittivity of 26.", "This Mg has no valence electron left to give once the defect's charge is −1, so at +1 the further holes are on the host's atoms. Only the nearest neighbours are listed, so longer bonds may be left out.", "In such a compound of Nb, HSE06's gap may be too wide as well as too narrow, and the levels' depths err with it.", "The remaining notes are on the crystal's structure and ground state.", "In a wide-gap oxide of Ti, V, Nb, Ta, Mo or W, the gap in r²SCAN is typically 0 to 15% below the measured edge of absorption, by our tests."], "caution": "Some of these results are doubtful; see the notes after them.", "structure": {"cell": {"a": 7.788}, "sites": [["Sr", "8c", 0.25, 0.25, 0.25], ["Al", "4a", 0, 0, 0], ["Nb", "4b", 0.5, 0.5, 0.5], ["O", "24e", 0.2455, 0, 0]], "relaxed_in": "r²SCAN", "starting_structure": "a calculated one from the Materials Cloud three-dimensional crystals database, as copied in the data set Massive Atomic Diversity"}, "values": {"host_band_gap_eV": 4.51, "stable_charges": null, "transition_levels": [{"charges": "+1/-1", "above_valence_band_eV": null, "below_conduction_band_eV": null}]}, "ground_state": {"method": "r²SCAN", "program": "our DFT code", "energy_above_hull_meV_per_atom": 0, "magnetic_order": "none"}, "notes_on_the_results": {"notes": ["VASP then ran HSE06 on two of the defect's structures and on the perfect cell, with the atoms held. Those are the states that were stable in r²SCAN or might become so, and the hybrid hasn't tested any other charge. The valence-band top is the perfect cell's highest level, moved by r²SCAN's step from its k-point to the true top, and the gap of 4.5 eV is HSE06's by our DFT code.", "The study in r²SCAN has these doubts. At a charge of +1, but for the move of the valence-band top to HSE06's, holes are bound hardly more deeply than in the perfect crystal, if at all, and may lie on the host. So that charge isn't counted. Whether a charge more positive than −1 is stable isn't known, since that turns on an energy that this method can't give. The hybrid ran only on its structures, so a level beside a charge of +1 isn't settled here either.", "As the Fermi level rises through the gap, the defect's charge seems to go from +1 to −1. (+1/−1) isn't settled: at a charge of 0, not every starting structure settled in the search for a distortion that traps its hole. Whatever that state's energy, the charges +1 and −1 cross 0.19 eV above the valence-band top and 4.32 eV below the conduction-band bottom, so the acceptor level is at least that deep. The charge of +1 may not be stable at all, since the state at a charge of 0 may lie lower.", "Counting from the valence-band top, the study from r²SCAN's energies, in the same gap, has (+1/−1) unsettled at 0.16 eV. Not all of that study's levels are settled.", "At a charge of −1, it has 6 O at 1.98 Å, where Al had 6 O at 1.91 Å. At a charge of +1, it has 6 O at 1.90 to 1.99 Å, where Al had 6 O at 1.91 Å, and two O have formed a bond of 1.54 Å.", "At a charge of +1, HSE06 leaves a force of 1.1 eV/Å, net of any in the perfect cell, on an atom, so that state might gain up to some tenths of an eV by relaxing.", "Not every starting structure settled in the search for a distortion that traps a hole at a charge of −1, so a lower state at a charge of 0 may have been missed."], "on_the_method": {"known_error": "Only two deep acceptors' levels were checked, which were 0.06 and 0.13 eV deeper than measured."}}, "run_times": {"this_property": ["Our DFT code, r²SCAN single point (10 atoms, 4×4×4 k-mesh): 4 s on 4 vCPUs (Intel Xeon 6975P-C).", "Our DFT code, HSE06 single point (10 atoms, 4×4×4 k-mesh): 8 s on 16 vCPUs (Intel Xeon).", "Our DFT code, r²SCAN single point with band energies (10 atoms, 6×6×6 k-mesh, bands at 4 k-points): 6 s on 4 vCPUs (Intel Xeon 6975P-C).", "Our DFT code, r²SCAN DFPT Γ-point phonons, permittivity and Born charges with their ground state (10 atoms, 4×4×4 k-mesh, further k-points of its own for the field's response): 24 s on 4 vCPUs (AMD EPYC).", "pydefect, finite-size charge corrections, 16 runs: 2 to 3 s each on 4 vCPUs (AMD EPYC), summing to 37 s.", "Its runs, timed or not, include those on the perfect crystal, and the semilocal search for the defect's structures."]}}